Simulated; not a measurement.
{"formula": "NaMgIrO4", "space_group": "Imma", "property": "relaxed structure and formation energy", "method": {"name": "r²SCAN", "program": "dft", "known_error": "On oxides and halides in our tests, it missed measured formation enthalpies by 0.07 eV per atom and volumes by 1% on average. Its competing phases and elements may have used any of our builds. Put on one zero, their energies agreed within 0.13 meV per atom in nine of ten, but about one magnetic run in fifty ended in another state."}, "notes": ["A learned potential took the relaxation's first steps, and DFT finished it. No distortion of lower symmetry was looked for, except any that an order of spins or orbitals brings, so the crystal may be unstable against one.", "The values with spin–orbit coupling rest on a further run, with no atom moved and the spins started along c. All the others leave it out.", "The hull is built from a list of measured and predicted phases of these elements, in the same method. Most of those were relaxed by a learned potential and then loosely by DFT, which in a few left the potential's cell as it was.", "In our tests the cohesive energies of 22 transition metals missed by 0.4 eV per atom on average, and a compound carries its elements' errors in proportion.", "A label such as O1 counts that element's sites, in the structure's order.", "The formation energy is relative to bcc Na, hcp Mg, fcc Ir and O₂ molecules.", "Our list of phases has no other structure of this formula, so none was compared.", "Its gap is called direct or indirect in the zone of the magnetic cell, which is twice as large as the crystal's primitive cell and folds its bands.", "With spin–orbit coupling a gap in r²SCAN is usually too narrow, so it needn't be nearer the real one than the gap without.", "The magnetic orders were compared without spin–orbit coupling, which is strong on Ir, and can change which is lowest.", "r²SCAN can choose the wrong magnetic order, or give one to a crystal that really has none."], "caution": "Some of these results are doubtful; see the notes after them.", "structure": {"cell": {"a": 6.297, "b": 6.316, "c": 8.53}, "sites": [["Na", "4e", 0, 0.25, 0.6331], ["Mg", "4c", 0.25, 0.25, 0.25], ["Ir", "4a", 0, 0, 0], ["O", "8h", 0, 0.035, 0.2221], ["O", "8i", 0.2009, 0.25, 0.003]], "relaxed_in": "r²SCAN", "before_relaxation": {"source": "a calculated one from the Alexandria database", "space_group": "Imma", "cell": {"a": 6.366, "b": 6.396, "c": 8.662}, "sites": [["Na", "4e", 0, 0.25, 0.6338], ["Mg", "4c", 0.25, 0.25, 0.25], ["Ir", "4a", 0, 0, 0], ["O", "8h", 0, 0.0354, 0.222], ["O", "8i", 0.2008, 0.25, 0.0033]]}}, "values": {"formation_energy_eV_per_atom": -1.672, "energy_above_hull_meV_per_atom": 30, "cohesive_energy_eV_per_atom": 4.71, "band_gap_eV": 0.8, "gap_is_direct": false, "least_direct_gap_eV": 0.95, "density_g_per_cm3": 5.94, "volume_Å3_per_atom": 12.12, "magnetic_order": "antiferromagnetic", "kind_of_order_is_decided_in_this_method": true, "net_moment_μB_per_formula_unit": 0.0, "formation_energy_with_spin_orbit_eV_per_atom": -1.678, "band_gap_with_spin_orbit_eV": 0.57, "dimensions_of_bonding": 3, "is_polar": false, "nearest_neighbours_Å": {"Ir–O": 1.91, "Mg–O": 2.09, "Na–O": 2.18}, "neighbours": {"Na": "4 O (2 at 2.18 and 2 at 2.21 Å) [NaO₄ tetrahedron, angles 107 to 117°]", "Mg": "6 O (4 at 2.09 and 2 at 2.13 Å) [MgO₆ octahedron, angles 77 to 103°]", "Ir": "6 O (2 at 1.91 and 4 at 2.02 Å) [IrO₆ octahedron, angles 77 to 103°]", "O1": "1 Ir at 1.91 Å, 2 Mg at 2.09 Å and 1 Na at 2.18 Å", "O2": "2 Ir at 2.02 Å, 1 Mg at 2.13 Å and 1 Na at 2.21 Å"}, "shortest_distances_of_other_pairs_Å": {"Mg–Ir": 3.09, "Mg–Mg": 3.15, "Ir–Ir": 3.16, "Na–Ir": 3.51, "Na–Mg": 3.63, "Na–Na": 3.73}, "lowest_mixture_of_other_formulas": [{"formula": "MgIr2O6", "space_group": "P4_2/mnm", "share_of_atoms": 0.429, "formation_energy_eV_per_atom": -1.348, "structure_is_by_analogy": true}, {"formula": "Na3IrO4", "space_group": "C2/m", "share_of_atoms": 0.381, "formation_energy_eV_per_atom": -1.464, "structure_is_from": "our own calculations"}, {"formula": "MgO", "space_group": "Fm-3m", "share_of_atoms": 0.191, "formation_energy_eV_per_atom": -2.973, "structure_is_from": "the Materials Project"}], "energy_above_that_mixture_meV_per_atom": 30}, "notes_on_the_results": {"notes": ["Through its 4 O, Na shares corners with 6 Mg and 6 Ir. Through its 6 O, Mg shares edges with 2 Mg and 4 Ir, and corners with 6 Na. Through its 6 O, Ir shares edges with 4 Mg and 2 Ir, and corners with 6 Na.", "Without a U, the gap in r²SCAN of a compound with moments on an open d shell can be several times too narrow.", "By the formula's charges, its Ir has four 5d electrons, and in an octahedron spin–orbit coupling usually leaves such an ion with no moment (J = 0). So the real crystal may well have no moments on Ir, and no order of them. In our tests K₂OsBr₆ and Ba₂YIrO₆ kept their moments even with the coupling, though both are really non-magnetic (Warzanowski et al., doi:10.1103/PhysRevB.108.125120, 2023; and Hammerath et al., arXiv:1707.06027, 2017)."]}, "run_times": {"relaxation_and_ground_state": ["The learned potential PET-MAD, first guess at the structure, which DFT may not use (14 atoms): 13 s on 4 vCPUs (AMD EPYC).", "r²SCAN single point, 7 runs: from 9 s (14 atoms, 4×4×4 k-mesh, light settings) to 25 s (28 atoms, 36 k-points, spin-polarised, light settings) on 4 vCPUs (Intel Xeon), summing to 2.1 min.", "r²SCAN single point, 6 runs (spin-polarised): from 7 s (28 atoms, 32 k-points, light settings) to 20 s (28 atoms, 108 k-points) on 16 vCPUs (Intel Xeon), summing to 68 s.", "r²SCAN relaxation (14 atoms, 5×5×5 k-mesh, spin-polarised, 7 steps): 16 s on 16 vCPUs (AMD EPYC).", "r²SCAN single point with band energies, 4 runs (28 atoms, spin-polarised): from 13 s (36 k-points, bands at 16 k-points) to 81 s (108 k-points, bands at 103 k-points) on 16 vCPUs (Intel Xeon), summing to 2.5 min.", "r²SCAN+SOC single point with band energies, 2 runs (28 atoms, 36 k-points): 71 s (with a search for the band edges over many further k-points) and 76 s (bands at 16 k-points) on 16 vCPUs (Intel Xeon).", "Together these used 1.9 vCPU-hours."]}}